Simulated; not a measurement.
{"formula": "Ni2Ge", "space_group": "Pnma", "property": "dilute substitutional solute", "of": {"solute": "B", "on_the_site_of": "Ge"}, "method": {"name": "r²SCAN supercell, relaxed in a fixed cell and corrected for its strain", "program": "dft", "known_error": "In pure non-magnetic metals, plain r²SCAN missed 22 measured heats of solution by 0.13 eV on average and up to 0.5, 32 changes of volume by 0.6 Å³ and up to 3.8, with transition metals' the worst, and 18 bindings with a vacancy by 0.07 eV and up to 0.2, and all three heats at saturation were 0.3 to 0.7 eV too high; no compound was checked."}, "notes": ["One atom of B took the place of one of Ge in a supercell of 72 atoms that repeats every 9.6 Å, and the atoms were relaxed in the fixed cell."], "structure": {"cell": {"a": 5.096, "b": 3.788, "c": 7.183}, "sites": [["Ni", "4c", 0.0437, 0.25, 0.2072], ["Ni", "4c", 0.171, 0.25, 0.5604], ["Ge", "4c", 0.2124, 0.25, 0.8867]], "relaxed_in": "r²SCAN", "starting_structure": "a calculated one from the Materials Project"}, "values": {"replaces": "Ge", "heat_of_solution_from_its_element_eV": 0.24, "chemical_potential_of_the_replaced_atom_for_that_heat_from_its_element_eV": -0.4, "heat_of_solution_at_saturation_eV": 0.81, "change_of_volume_Å3_per_solute_atom": -7.3}, "ground_state": {"method": "r²SCAN", "program": "dft", "energy_above_hull_meV_per_atom": 3, "magnetic_order": "none"}, "notes_on_the_results": {"notes": ["Its heat of solution on Ge is 0.24 eV, counted from α-rhombohedral B (space group R-3m). That is for the growth of the host that favours the solute most, with a chemical potential, counted from the element at 0 K, of −0.40 eV for Ge, in equilibrium with solid Ni₅Ge₃ from the Materials Project and solid Ni₃Ge from the Materials Project. At saturation the heat on Ge is 0.81 eV, with chemical potentials, counted from the elements at 0 K, of −0.57 eV for B and −0.40 eV for Ge, in equilibrium with solid Ni₅Ge₃ from the Materials Project, solid Ni₃Ge from the Materials Project and solid Ni₆Ge₂B from the Materials Project. The higher the heat at saturation, the less dissolves there. The other elements' sites weren't calculated, and may be cheaper.", "Relaxing moves the nearest atoms: 10 Ni by between 0.29 Å inwards and 0.12 Å outwards. The B ends 0.08 Å off the site, and as nearest neighbours has 10 Ni at 2.06 to 2.98 Å. By the cell's stress and the host's bulk modulus, each atom of B would shrink the crystal by 7.3 Å³, or 63% of a mean atom's volume. For the fixed cell's strain, 0.03 eV has been taken off its energy there. For a large misfit, larger cells changed the heats by up to 0.2 eV in our three tests, and may change them by more. This state has no moments, and no run started with one on the solute.", "No site between the atoms was calculated, and B usually prefers one in a metal. The cell was relaxed again after the B had been pushed 0.3 Å off its place, so that no symmetry could hold it. That gained no more than 0.02 eV. A lower form may still have been missed. Zero-point motion and the entropy of vibrations are left out."]}, "run_times": {"this_property": ["Choice of a supercell: 3 s on 16 vCPUs (AMD EPYC).", "r²SCAN single point (12 atoms, 1,080 k-points): 70 s on 16 vCPUs (AMD EPYC).", "r²SCAN single point, 4 runs: from 55 s (12 atoms, 1,080 k-points) to 6.9 min (72 atoms, 180 k-points) on 16 vCPUs (AMD EPYC), summing to 11 min.", "r²SCAN relaxation in a fixed cell, 3 runs (72 atoms, 24 k-points): from 95 s (5 steps) to 3.2 min (8 steps) on 16 vCPUs (AMD EPYC), summing to 7.2 min.", "Together these used 5.2 vCPU-hours.", "Its runs, timed or not, include those on the perfect crystal, but not any shared ones behind its elements' energies and its competing phases."]}}